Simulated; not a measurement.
{"material": "amorphous La₀.₉Zn₀.₁O₁.₄₅ on Ga₂AsP", "family": "amorphous insulators on silicon, germanium and other cubic channels", "design": {"channel": "Ga2AsP", "host": "La", "guest": "Zn", "share": 0.1, "nitrogen": 0}, "what": "one periodic stack of amorphous La₀.₉Zn₀.₁O₁.₄₅ and Ga₂AsP(001), with two interfaces", "formula": "Ga48La42Zn5As20O80P20", "method": "A stack is periodic, with two abrupt interfaces on Ga₂AsP(001), and has no native oxide, interlayer, hydrogen or fixed charge. Both of the channel's faces end in Ga. The insulator has just enough extra anions to take the electrons of the faces' cut bonds. The channel is an unstrained, ordered cell of eight atoms, and not a random alloy. The insulator was melted and quenched between the faces by the learned potential PET-MAD, with every mass set to 25 u, under restraints that keep the channel whole, its back bonds free of anions, the anions apart and the film unpolarised. Then r²SCAN relaxed it for up to about eight steps at one k-point, with the channel's inner planes held, and lined up the two sides by the potentials at their atoms. The insulator's edges are medians over 6 cells of the glass alone, which PET-MAD quenched and r²SCAN relaxed. They are from PBE0 with 1/ε∞ of exact exchange, in one snapshot of PET-MAD's zero-point and 300 K vibrations. The channel's edges are HSE06's at r²SCAN's lattice, with the valence edge raised as spin–orbit coupling raises r²SCAN's. The code is our DFT code, but for the channel's lattice and spin–orbit shift and the glass's ε∞, which are VASP's.", "check_against_measurements": {"summary": "This method failed its check, against internal photoemission from one group on 12 channels and photoemission from seven groups on silicon. Between channels, a change in the insulator's conduction edge over the channel's valence edge was 0.68 eV off (root mean square), where 0.5 was allowed and predicting no change gives 0.70. A change of insulator was 0.69 eV off for electrons, against 0.64, and 0.87 for holes, against 0.92. Without silica, both were about twice as far off as predicting no change. Against internal photoemission, the conduction edges of insulators other than silica lay 0.5 eV too low on silicon, on average, and 0.5 eV too high on germanium. Barriers for holes were 0.7 eV too high on average, and Al₂O₃'s and HfO₂'s on silicon 0.9 to 2.3 eV too high. Nine of the alloy channels weren't compared, SiGe among them. The channel's gap, which the barrier for electrons subtracts, is unchecked, as are the density, the permittivity and the bonds.", "properties": {}}, "caveats": ["The potential feels no long-range field, and it sets where the ions near the interface end up, and so the interface's dipole. Melting eight pairs again in r²SCAN moved their mean barriers by up to 0.7 eV, and the standard errors leave that out.", "A stack has a gap if r²SCAN gives it over 0.3 eV at its one k-point. The others are averaged in, and the mean is unsound if they are the majority.", "By our own rule, a cell is partly crystallised if its cations' strongest Bragg peak is over half a perfect crystal's. Glassy ones have 0.15 to 0.4 of it, and some lie between.", "The hybrid's gaps of these glasses can miss those of real films by about 2 eV either way. Silica's is 9.9 eV against a measured 8.9 (Afanas'ev and Stesmans, 2000)."], "this_stack": {"electron_barrier_ev": 1.1, "hole_barrier_ev": 2.229, "r2scan_gap_at_one_k_point_ev": 2.127}, "mean_of_all_stacks": {"electron_barrier_ev": 1.378, "hole_barrier_ev": 1.951, "percent_with_a_gap": 100.0}, "partly_crystallised": false, "strongest_bragg_peak_of_the_cations": 0.254, "mean_atom_of_the_channel_faces": {"bonds_to_insulator_anions": 2.0, "bonds_to_insulator_cations": 0.0, "bonds_along_the_face": 0.0, "share_with_under_four_bonds": 0.0}, "largest_force_left_ev_angstrom": 0.079, "quench_ps": 13.8, "structure_from_learned_potential": {"lattice_angstrom": [[11.115, 0.0, 0.0], [0.0, 11.115, 0.0], [0.0, 0.0, 34.234]], "sites_fractional": [["Ga", 0.9883, 0.99, 0.4112], ["Ga", 0.2788, 0.2696, 0.4092], ["Ga", 0.0171, 0.514, 0.4125], ["Ga", 0.2306, 0.7401, 0.4056], ["Ga", 0.526, 0.0063, 0.4015], ["Ga", 0.7258, 0.2504, 0.4048], ["Ga", 0.5011, 0.4863, 0.3964], ["Ga", 0.7795, 0.7844, 0.4104], ["P", 0.1252, 0.3725, 0.3713], ["As", 0.3709, 0.1177, 0.3659], ["P", 0.1189, 0.8772, 0.3675], ["As", 0.3805, 0.6378, 0.3649], ["P", 0.6292, 0.3733, 0.3592], ["As", 0.8801, 0.1339, 0.3693], ["P", 0.6371, 0.8714, 0.3647], ["As", 0.877, 0.6269, 0.3702], ["Ga", 0.0074, 0.2531, 0.3268], ["Ga", 0.2413, 0.9981, 0.3248], ["Ga", 0.0027, 0.7474, 0.3256], ["Ga", 0.2447, 0.4994, 0.3271], ["Ga", 0.5006, 0.2443, 0.3235], ["Ga", 0.7539, 0.0074, 0.3256], ["Ga", 0.5105, 0.755, 0.3234], ["Ga", 0.7515, 0.507, 0.3244], ["P", 0.125, 0.125, 0.2841], ["As", 0.375, 0.375, 0.2841], ["P", 0.125, 0.625, 0.2841], ["As", 0.375, 0.875, 0.2841], ["P", 0.625, 0.125, 0.2841], ["As", 0.875, 0.375, 0.2841], ["P", 0.625, 0.625, 0.2841], ["As", 0.875, 0.875, 0.2841], ["Ga", 0.0044, 0.0, 0.2435], ["Ga", 0.2456, 0.25, 0.2435], ["Ga", 0.0044, 0.5, 0.2435], ["Ga", 0.2456, 0.75, 0.2435], ["Ga", 0.5044, 0.0, 0.2435], ["Ga", 0.7456, 0.25, 0.2435], ["Ga", 0.5044, 0.5, 0.2435], ["Ga", 0.7456, 0.75, 0.2435], ["P", 0.125, 0.375, 0.2029], ["As", 0.375, 0.125, 0.2029], ["P", 0.125, 0.875, 0.2029], ["As", 0.375, 0.625, 0.2029], ["P", 0.625, 0.375, 0.2029], ["As", 0.875, 0.125, 0.2029], ["P", 0.625, 0.875, 0.2029], ["As", 0.875, 0.625, 0.2029], ["Ga", 0.0044, 0.25, 0.1623], ["Ga", 0.2456, 0.0, 0.1623], ["Ga", 0.0044, 0.75, 0.1623], ["Ga", 0.2456, 0.5, 0.1623], ["Ga", 0.5044, 0.25, 0.1623], ["Ga", 0.7456, 0.0, 0.1623], ["Ga", 0.5044, 0.75, 0.1623], ["Ga", 0.7456, 0.5, 0.1623], ["P", 0.125, 0.125, 0.1218], ["As", 0.375, 0.375, 0.1218], ["P", 0.125, 0.625, 0.1218], ["As", 0.375, 0.875, 0.1218], ["P", 0.625, 0.125, 0.1218], ["As", 0.875, 0.375, 0.1218], ["P", 0.625, 0.625, 0.1218], ["As", 0.875, 0.875, 0.1218], ["Ga", 0.0136, 0.9919, 0.0816], ["Ga", 0.2449, 0.2513, 0.08], ["Ga", 0.9999, 0.5068, 0.0818], ["Ga", 0.248, 0.7466, 0.079], ["Ga", 0.4997, 0.0059, 0.0791], ["Ga", 0.7408, 0.2555, 0.0833], ["Ga", 0.5029, 0.5017, 0.0797], ["Ga", 0.7467, 0.7478, 0.0807], ["P", 0.1197, 0.3823, 0.0429], ["As", 0.3733, 0.1363, 0.0345], ["P", 0.1335, 0.8767, 0.0352], ["As", 0.3671, 0.6136, 0.035], ["P", 0.6372, 0.3877, 0.0398], ["As", 0.8738, 0.1215, 0.0488], ["P", 0.6232, 0.8701, 0.0403], ["As", 0.8788, 0.6308, 0.0372], ["Ga", 0.9806, 0.2606, 0.0107], ["Ga", 0.2731, 0.9841, 0.9923], ["Ga", 0.0288, 0.7322, 0.9958], ["Ga", 0.2141, 0.5004, 0.9932], ["Ga", 0.5356, 0.2529, 0.0004], ["Ga", 0.7408, 0.016, 0.0078], ["Ga", 0.4821, 0.764, 0.0004], ["Ga", 0.7795, 0.4843, 0.9944], ["O", 0.5006, 0.9361, 0.4508], ["O", 0.6395, 0.3053, 0.7007], ["O", 0.6216, 0.9467, 0.908], ["O", 0.4074, 0.3869, 0.5292], ["O", 0.7296, 0.305, 0.4553], ["Zn", 0.5168, 0.5068, 0.5489], ["La", 0.4981, 0.8771, 0.7697], ["La", 0.5049, 0.3751, 0.6438], ["O", 0.5136, 0.6658, 0.5198], ["O", 0.5446, 0.5624, 0.6033], ["O", 0.4463, 0.4051, 0.7695], ["O", 0.2992, 0.7669, 0.7431], ["La", 0.2096, 0.2103, 0.6569], ["La", 0.703, 0.1475, 0.9241], ["O", 0.9463, 0.813, 0.6776], ["Zn", 0.5859, 0.0209, 0.8525], ["O", 0.9014, 0.1918, 0.9006], ["La", 0.7524, 0.783, 0.7128], ["O", 0.63, 0.6886, 0.7656], ["O", 0.7915, 0.9416, 0.7495], ["O", 0.5526, 0.1522, 0.5176], ["O", 0.6477, 0.4657, 0.8612], ["O", 0.4088, 0.1987, 0.6759], ["La", 0.5426, 0.5159, 0.9187], ["O", 0.3843, 0.874, 0.9758], ["O", 0.6449, 0.8903, 0.8213], ["O", 0.5201, 0.2145, 0.5992], ["O", 0.2351, 0.0251, 0.9408], ["O", 0.8165, 0.9929, 0.9592], ["O", 0.093, 0.9658, 0.7879], ["La", 0.7804, 0.5455, 0.5971], ["La", 0.4854, 0.7166, 0.6506], ["La", 0.9863, 0.5367, 0.7608], ["La", 0.7299, 0.152, 0.7477], ["O", 0.4768, 0.5406, 0.6911], ["La", 0.247, 0.8854, 0.5842], ["O", 0.3037, 0.0772, 0.6107], ["O", 0.2132, 0.3291, 0.7177], ["La", 0.5343, 0.3173, 0.8314], ["O", 0.2007, 0.6764, 0.5605], ["O", 0.7163, 0.3422, 0.7853], ["La", 0.7044, 0.0579, 0.4799], ["O", 0.9794, 0.5669, 0.6231], ["La", 0.1848, 0.7718, 0.8033], ["Zn", 0.9587, 0.6289, 0.6749], ["O", 0.5708, 0.5198, 0.4449], ["La", 0.1325, 0.6472, 0.4945], ["O", 0.6802, 0.4166, 0.5402], ["La", 0.4342, 0.8623, 0.9069], ["O", 0.0398, 0.4807, 0.8733], ["O", 0.881, 0.3596, 0.9792], ["La", 0.2347, 0.0476, 0.8421], ["La", 0.383, 0.2179, 0.7433], ["O", 0.2652, 0.7547, 0.6455], ["La", 0.0626, 0.1702, 0.7539], ["O", 0.2433, 0.2017, 0.7967], ["La", 0.0212, 0.0243, 0.9327], ["Zn", 0.7984, 0.2938, 0.6719], ["O", 0.8293, 0.7482, 0.8782], ["La", 0.185, 0.57, 0.6162], ["O", 0.3863, 0.3903, 0.4182], ["O", 0.852, 0.9183, 0.4327], ["O", 0.426, 0.0843, 0.8734], ["O", 0.2861, 0.7767, 0.4565], ["La", 0.7114, 0.2178, 0.5689], ["O", 0.2407, 0.0151, 0.5275], ["O", 0.9687, 0.8023, 0.9502], ["La", 0.294, 0.5331, 0.7309], ["La", 0.5129, 0.0413, 0.641], ["O", 0.8477, 0.1411, 0.5218], ["La", 0.3671, 0.1964, 0.5548], ["O", 0.6101, 0.1365, 0.4205], ["O", 0.5176, 0.69, 0.8768], ["O", 0.1629, 0.2251, 0.882], ["O", 0.0158, 0.3532, 0.7944], ["O", 0.1764, 0.0542, 0.7032], ["La", 0.0027, 0.0032, 0.52], ["O", 0.5307, 0.0868, 0.7655], ["O", 0.5284, 0.3042, 0.9479], ["La", 0.0221, 0.6876, 0.8955], ["O", 0.0787, 0.0336, 0.4532], ["La", 0.857, 0.2916, 0.8366], ["O", 0.0103, 0.7997, 0.4996], ["O", 0.0595, 0.1842, 0.9702], ["O", 0.886, 0.13, 0.796], ["O", 0.5608, 0.8668, 0.6918], ["O", 0.7253, 0.7218, 0.4578], ["La", 0.502, 0.719, 0.4575], ["La", 0.1582, 0.8447, 0.6992], ["La", 0.8669, 0.907, 0.6205], ["O", 0.9692, 0.5065, 0.4643], ["O", 0.9622, 0.7223, 0.7903], ["O", 0.746, 0.3523, 0.6241], ["O", 0.7936, 0.6451, 0.5382], ["La", 0.3345, 0.2298, 0.9239], ["O", 0.1875, 0.5583, 0.7898], ["La", 0.2842, 0.0005, 0.463], ["O", 0.7333, 0.5556, 0.9486], ["La", 0.6235, 0.7902, 0.5601], ["Zn", 0.8404, 0.7714, 0.5006], ["O", 0.24, 0.398, 0.952], ["La", 0.7436, 0.7918, 0.9394], ["La", 0.7661, 0.5014, 0.4826], ["O", 0.6305, 0.1228, 0.9883], ["O", 0.2878, 0.3832, 0.6235], ["O", 0.6741, 0.1755, 0.8551], ["La", 0.1969, 0.3869, 0.8342], ["O", 0.7174, 0.0471, 0.618], ["O", 0.1099, 0.855, 0.8682], ["La", 0.5015, 0.3189, 0.4726], ["O", 0.5442, 0.7197, 0.9526], ["O", 0.7226, 0.7486, 0.6215], ["La", 0.8884, 0.9165, 0.8082], ["O", 0.7637, 0.9079, 0.5277], ["La", 0.0322, 0.3542, 0.9274], ["La", 0.6327, 0.4799, 0.7397], ["O", 0.3114, 0.2055, 0.4588], ["O", 0.3881, 0.3793, 0.8738], ["O", 0.8278, 0.5756, 0.7116], ["O", 0.0382, 0.946, 0.5862], ["O", 0.1382, 0.6199, 0.4245], ["O", 0.1087, 0.6088, 0.9688], ["O", 0.3548, 0.8835, 0.8211], ["La", 0.6721, 0.6777, 0.8363], ["O", 0.1071, 0.6077, 0.7062], ["O", 0.4679, 0.8691, 0.6003], ["O", 0.9025, 0.2185, 0.7067]]}, "structure_after_r2scan": {"lattice_angstrom": [[11.115, 0.0, 0.0], [0.0, 11.115, 0.0], [0.0, 0.0, 34.234]], "sites_fractional": [["Ga", 0.9847, 0.9878, 0.4105], ["Ga", 0.2734, 0.2697, 0.4088], ["Ga", 0.0135, 0.5128, 0.4119], ["Ga", 0.2287, 0.7385, 0.405], ["Ga", 0.5223, 0.007, 0.3998], ["Ga", 0.7219, 0.2496, 0.4056], ["Ga", 0.4979, 0.4849, 0.3968], ["Ga", 0.7758, 0.7832, 0.4101], ["P", 0.1224, 0.3724, 0.3707], ["As", 0.3672, 0.1188, 0.3652], ["P", 0.1163, 0.8755, 0.3668], ["As", 0.3797, 0.6373, 0.3648], ["P", 0.6278, 0.3735, 0.3594], ["As", 0.877, 0.1341, 0.3696], ["P", 0.6364, 0.8724, 0.3639], ["As", 0.8746, 0.6269, 0.3696], ["Ga", 0.006, 0.2518, 0.3267], ["Ga", 0.2395, 0.9964, 0.3247], ["Ga", 0.0021, 0.7461, 0.3254], ["Ga", 0.2436, 0.4991, 0.3273], ["Ga", 0.5003, 0.2442, 0.3237], ["Ga", 0.7534, 0.0075, 0.3255], ["Ga", 0.51, 0.7546, 0.3235], ["Ga", 0.7504, 0.5063, 0.3243], ["P", 0.125, 0.125, 0.2841], ["As", 0.375, 0.375, 0.2841], ["P", 0.125, 0.625, 0.2841], ["As", 0.375, 0.875, 0.2841], ["P", 0.625, 0.125, 0.2841], ["As", 0.875, 0.375, 0.2841], ["P", 0.625, 0.625, 0.2841], ["As", 0.875, 0.875, 0.2841], ["Ga", 0.0044, 0.0, 0.2435], ["Ga", 0.2456, 0.25, 0.2435], ["Ga", 0.0044, 0.5, 0.2435], ["Ga", 0.2456, 0.75, 0.2435], ["Ga", 0.5044, 0.0, 0.2435], ["Ga", 0.7456, 0.25, 0.2435], ["Ga", 0.5044, 0.5, 0.2435], ["Ga", 0.7456, 0.75, 0.2435], ["P", 0.125, 0.375, 0.2029], ["As", 0.375, 0.125, 0.2029], ["P", 0.125, 0.875, 0.2029], ["As", 0.375, 0.625, 0.2029], ["P", 0.625, 0.375, 0.2029], ["As", 0.875, 0.125, 0.2029], ["P", 0.625, 0.875, 0.2029], ["As", 0.875, 0.625, 0.2029], ["Ga", 0.0044, 0.25, 0.1623], ["Ga", 0.2456, 0.0, 0.1623], ["Ga", 0.0044, 0.75, 0.1623], ["Ga", 0.2456, 0.5, 0.1623], ["Ga", 0.5044, 0.25, 0.1623], ["Ga", 0.7456, 0.0, 0.1623], ["Ga", 0.5044, 0.75, 0.1623], ["Ga", 0.7456, 0.5, 0.1623], ["P", 0.125, 0.125, 0.1218], ["As", 0.375, 0.375, 0.1218], ["P", 0.125, 0.625, 0.1218], ["As", 0.375, 0.875, 0.1218], ["P", 0.625, 0.125, 0.1218], ["As", 0.875, 0.375, 0.1218], ["P", 0.625, 0.625, 0.1218], ["As", 0.875, 0.875, 0.1218], ["Ga", 0.0139, 0.9906, 0.0815], ["Ga", 0.246, 0.2492, 0.0803], ["Ga", 0.0007, 0.5063, 0.0813], ["Ga", 0.2459, 0.7461, 0.0787], ["Ga", 0.4997, 0.0049, 0.079], ["Ga", 0.7411, 0.2541, 0.0832], ["Ga", 0.5031, 0.5012, 0.0801], ["Ga", 0.748, 0.746, 0.0807], ["P", 0.1195, 0.3767, 0.044], ["As", 0.3691, 0.1309, 0.0346], ["P", 0.1267, 0.8703, 0.0348], ["As", 0.3648, 0.6097, 0.0365], ["P", 0.6336, 0.3834, 0.0405], ["As", 0.8741, 0.1197, 0.0492], ["P", 0.6235, 0.8682, 0.0415], ["As", 0.8778, 0.6292, 0.0366], ["Ga", 0.9835, 0.2539, 0.0103], ["Ga", 0.2641, 0.9767, 0.9929], ["Ga", 0.026, 0.7259, 0.9916], ["Ga", 0.2136, 0.494, 0.9948], ["Ga", 0.5313, 0.2466, 0.0013], ["Ga", 0.7419, 0.0126, 0.0085], ["Ga", 0.4806, 0.7604, 0.0029], ["Ga", 0.7758, 0.4777, 0.996], ["O", 0.4962, 0.9334, 0.4484], ["O", 0.6251, 0.2929, 0.7017], ["O", 0.6143, 0.9372, 0.91], ["O", 0.4001, 0.3801, 0.5291], ["O", 0.7259, 0.3038, 0.456], ["Zn", 0.5078, 0.4985, 0.5499], ["La", 0.4879, 0.8673, 0.7685], ["La", 0.4935, 0.3662, 0.6434], ["O", 0.5041, 0.6561, 0.5208], ["O", 0.5303, 0.5573, 0.6045], ["O", 0.4272, 0.392, 0.7713], ["O", 0.2914, 0.7551, 0.7425], ["La", 0.1977, 0.2036, 0.6554], ["La", 0.6924, 0.137, 0.9245], ["O", 0.9309, 0.8059, 0.6768], ["Zn", 0.5743, 0.009, 0.8536], ["O", 0.8872, 0.1915, 0.9018], ["La", 0.7313, 0.7729, 0.7078], ["O", 0.6098, 0.6784, 0.7648], ["O", 0.7605, 0.9271, 0.7486], ["O", 0.5402, 0.1479, 0.5165], ["O", 0.632, 0.4577, 0.863], ["O", 0.3956, 0.1931, 0.6753], ["La", 0.533, 0.507, 0.9209], ["O", 0.3837, 0.8722, 0.9794], ["O", 0.6268, 0.8775, 0.8225], ["O", 0.5085, 0.2034, 0.5991], ["O", 0.2279, 0.0075, 0.9403], ["O", 0.8152, 0.9852, 0.9602], ["O", 0.0599, 0.9076, 0.7681], ["La", 0.7701, 0.5382, 0.5987], ["La", 0.4533, 0.7057, 0.6539], ["La", 0.9636, 0.5304, 0.7672], ["La", 0.7141, 0.1415, 0.7491], ["O", 0.4572, 0.5247, 0.6917], ["La", 0.2312, 0.8791, 0.5848], ["O", 0.2894, 0.0679, 0.6111], ["O", 0.1955, 0.3232, 0.717], ["La", 0.523, 0.3077, 0.8321], ["O", 0.1821, 0.671, 0.5576], ["O", 0.7053, 0.3351, 0.7863], ["La", 0.6895, 0.0466, 0.4793], ["O", 0.968, 0.5513, 0.6267], ["La", 0.1759, 0.7619, 0.8006], ["Zn", 0.9478, 0.6181, 0.6781], ["O", 0.5645, 0.5177, 0.4457], ["La", 0.1131, 0.6552, 0.4927], ["O", 0.6722, 0.4109, 0.541], ["La", 0.427, 0.8539, 0.9104], ["O", 0.0231, 0.4695, 0.8724], ["O", 0.8823, 0.3575, 0.9814], ["La", 0.2291, 0.0391, 0.8452], ["La", 0.3669, 0.2067, 0.7426], ["O", 0.2424, 0.7317, 0.6442], ["La", 0.0468, 0.1659, 0.7511], ["O", 0.2241, 0.1826, 0.7964], ["La", 0.0139, 0.02, 0.9292], ["Zn", 0.7813, 0.2802, 0.672], ["O", 0.7982, 0.7341, 0.8809], ["La", 0.1694, 0.5568, 0.6111], ["O", 0.3819, 0.3888, 0.4173], ["O", 0.8476, 0.9176, 0.4321], ["O", 0.4161, 0.0703, 0.8764], ["O", 0.2798, 0.7777, 0.4559], ["La", 0.6967, 0.2085, 0.5685], ["O", 0.2335, 0.0121, 0.5276], ["O", 0.9677, 0.7893, 0.9449], ["La", 0.2738, 0.5232, 0.7323], ["La", 0.4988, 0.0317, 0.6415], ["O", 0.8343, 0.1226, 0.5237], ["La", 0.3526, 0.1952, 0.5558], ["O", 0.6027, 0.1383, 0.42], ["O", 0.4924, 0.6776, 0.8789], ["O", 0.1504, 0.2138, 0.8838], ["O", 0.0032, 0.3413, 0.7935], ["O", 0.1695, 0.0539, 0.7036], ["La", 0.0032, 0.0073, 0.5181], ["O", 0.5149, 0.0804, 0.7663], ["O", 0.5209, 0.2935, 0.9486], ["La", 0.9911, 0.685, 0.8822], ["O", 0.0794, 0.0296, 0.4517], ["La", 0.8478, 0.2774, 0.8378], ["O", 0.988, 0.8064, 0.5013], ["O", 0.0608, 0.1793, 0.9693], ["O", 0.8809, 0.1134, 0.7961], ["O", 0.5356, 0.8601, 0.6917], ["O", 0.7211, 0.7149, 0.4562], ["La", 0.4973, 0.7161, 0.4591], ["La", 0.1328, 0.8454, 0.7034], ["La", 0.8573, 0.8981, 0.6192], ["O", 0.9634, 0.508, 0.4637], ["O", 0.942, 0.6919, 0.8095], ["O", 0.7302, 0.344, 0.6247], ["O", 0.7897, 0.6396, 0.5401], ["La", 0.3235, 0.2209, 0.9258], ["O", 0.1758, 0.548, 0.7929], ["La", 0.2858, 0.0009, 0.463], ["O", 0.7239, 0.5456, 0.9507], ["La", 0.6022, 0.7762, 0.5649], ["Zn", 0.8198, 0.7706, 0.5026], ["O", 0.2414, 0.3937, 0.9534], ["La", 0.7383, 0.7817, 0.943], ["La", 0.7592, 0.4996, 0.4833], ["O", 0.6301, 0.1192, 0.9904], ["O", 0.2755, 0.3679, 0.6184], ["O", 0.6634, 0.1627, 0.855], ["La", 0.1861, 0.3733, 0.834], ["O", 0.703, 0.0329, 0.6174], ["O", 0.0681, 0.885, 0.861], ["La", 0.495, 0.3154, 0.4727], ["O", 0.5374, 0.7109, 0.9551], ["O", 0.7136, 0.7368, 0.626], ["La", 0.8763, 0.9029, 0.8053], ["O", 0.7119, 0.8922, 0.5243], ["La", 0.0275, 0.3556, 0.9288], ["La", 0.616, 0.4702, 0.7402], ["O", 0.3032, 0.2065, 0.4584], ["O", 0.3724, 0.361, 0.8737], ["O", 0.8098, 0.5704, 0.714], ["O", 0.0264, 0.9465, 0.5851], ["O", 0.135, 0.618, 0.4232], ["O", 0.1082, 0.5981, 0.9706], ["O", 0.3368, 0.8736, 0.821], ["La", 0.6466, 0.6687, 0.8369], ["O", 0.0802, 0.6112, 0.7161], ["O", 0.4463, 0.8581, 0.6031], ["O", 0.8842, 0.2019, 0.7062]]}, "definitions": "The barrier for holes is the channel's valence edge less the insulator's, and that for electrons is the insulator's conduction edge less the channel's. By our own rule, the glass's valence edge passes over one filled level for every 20 anions, which in oxides usually puts it 0.2 to 0.7 eV under the highest, and with nitrogen can put it further. Its conduction edge passes over up to as many empty levels that are spread over fewer than ten atoms.", "run_times": ["r²SCAN and HSE06 on the channel's crystal in our DFT code (8 atoms): 49 s on 16 vCPUs (AMD EPYC).", "melt, quench and vibrations of the glass with PET-MAD, 6 runs (93 atoms): 1,707 to 2,538 s each on 4 vCPUs (AMD EPYC).", "r²SCAN relaxation of the glass in our DFT code, 6 runs (93 atoms): 210 to 1,555 s each on 16 vCPUs (AMD EPYC, Intel Xeon).", "levels of the glass in our DFT code, once with HSE06 and twice with dielectric-dependent PBE0, 6 runs (93 atoms): 296 to 939 s each on 16 vCPUs (AMD EPYC, Intel Xeon).", "melt and quench of the insulator on the channel with PET-MAD, 10 runs (215 atoms): 622 to 1,944 s each on 16 vCPUs (AMD EPYC, Intel Xeon).", "r²SCAN relaxation of the stack in our DFT code, 10 runs (215 atoms): 263 to 791 s each on 16 vCPUs (AMD EPYC, Intel Xeon)."]}